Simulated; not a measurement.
{"formula": "Ba2PtAuZn", "space_group": "P2_1/m", "property": "plasma frequency and Fermi velocity", "method": {"name": "r²SCAN", "program": "The DFT code and BoltzTraP2 26.3.1", "known_error": "In our tests on 28 metals, its plasma frequencies missed the measured ones by 13% in the median and were mostly too high, most of all in the magnets Fe and FeSn, at 1.7 and 2.6 times the measured."}, "notes": ["BoltzTraP2 interpolated the bands from 1448 irreducible k-points. The sums over the Fermi surface are at 300 K, without spin–orbit coupling. The plasma frequency is Drude's, unscreened. All electrons are taken to have one mean free path λ, which isn't calculated. Correlations that make electrons heavier are left out."], "structure": {"cell": {"a": 8.12, "b": 4.612, "c": 8.62, "beta": 113.81}, "sites": [["Ba", "2e", 0.074, 0.25, 0.2215], ["Ba", "2e", 0.6361, 0.25, 0.3343], ["Pt", "2e", 0.0754, 0.25, 0.6116], ["Au", "2e", 0.6598, 0.25, 0.9166], ["Zn", "2e", 0.3027, 0.25, 0.9218]], "relaxed_in": "r²SCAN", "starting_structure": "a calculated one from the Alexandria database"}, "values": {"plasma_frequency_eV": 2.57, "rms_fermi_velocity_1e5_m_per_s": 3.32, "resistivity_times_mean_free_path_1e-16_ohm_m2": 27.6, "lowest_plasma_frequency_eV": 1.87, "highest_plasma_frequency_eV": 3.1, "resistivity_times_mean_free_path_along_best_axis_1e-16_ohm_m2": 20.2, "resistivity_times_mean_free_path_along_worst_axis_1e-16_ohm_m2": 44.2}, "ground_state": {"method": "r²SCAN", "program": "dft", "energy_above_hull_meV_per_atom": 70, "magnetic_order": "none"}, "notes_on_the_results": {"notes": ["The plasma frequency is 3.10 eV along b, 2.58 at 12° from the normal to the ab plane and 1.87 at 12° from a, with a root mean square of 2.57. On their own k-mesh, these sums have 0.68 states per eV and atom at the Fermi level.", "The resistivity times λ is 20.2 × 10⁻¹⁶ Ω m² along b, 27.3 at 6° from the normal to the ab plane and 44.2 at 6° from a, with a harmonic mean of 27.6."]}, "run_times": {"this_property": ["r²SCAN single point with band energies, 8 runs (10 atoms, 168 k-points): from 13 s (bands at 78 k-points) to 35 s (bands at 724 k-points) on 16 vCPUs (AMD EPYC), summing to 3.1 min.", "BoltzTraP2, band interpolation and Boltzmann transport, 4 runs (10 atoms, 5 bands): from 2 s (78 irreducible k-points) to 10 s (1,448 irreducible k-points) on 4 vCPUs (AMD EPYC), summing to 17 s.", "Together these used 52 vCPU-minutes."]}}